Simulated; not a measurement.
{"formula": "C16H14F2O3S", "space_group": "P1", "property": "Bader charges", "method": {"name": "r²SCAN+rVV10, with Bader's analysis of the density", "program": "our DFT code", "known_error": "In our tests on over 100 crystals, our DFT code's and VASP's mean charges of an element differed by 0.01 e in the median, and by about 0.3 e at most, in perchlorates, where our DFT code's match a calculation with all the electrons."}, "notes": ["Sites are numbered by element in the order of the structure's list, and are given only where an element's atoms differ by 0.05 e or more.", "A Bader charge is not an oxidation state: in a salt it's usually smaller, and in an alloy it also counts how the atoms share the space.", "Our own script averages the atoms' charges, and gives any maximum of the density on a bond between two like atoms of a non-metal or metalloid to those atoms.", "The remaining notes are on the crystal's structure and ground state.", "In a crystal of molecules, the gap in r²SCAN+rVV10 was typically 35 to 45% narrower than by G₀W₀ in our tests."], "values": {"mean_charges_e": {"C": 0.16, "H": 0.06, "O": -1.18, "S": 1.46, "F": -0.69}, "charges_of_unlike_sites_e": {"C1": 0.0, "C2": 0.55, "C3": 0.02, "C4": -0.04, "C5": -0.02, "C6": 0.48, "C7": 0.0, "C8": -0.03, "C9": 0.01, "C10": 0.49, "C11": 0.49, "C12": 0.0, "C13": -0.01, "C14": -0.01, "C15": -0.01, "C16": 0.47, "C17": -0.03, "C18": 0.53, "C19": 0.02, "C20": -0.02, "C21": 0.5, "C22": -0.16, "C23": -0.17, "C24": -0.03, "C25": 0.52, "C26": 0.48, "C27": 0.49, "C28": 0.54, "C29": 0.0, "C30": -0.15, "C31": -0.15, "C32": 0.5, "H1": 0.06, "H2": 0.09, "H3": 0.05, "H4": 0.08, "H5": 0.04, "H6": 0.03, "H7": 0.02, "H8": 0.13, "H9": 0.07, "H10": 0.0, "H11": 0.09, "H12": 0.13, "H13": 0.03, "H14": 0.08, "H15": 0.08, "H16": 0.05, "H17": 0.1, "H18": 0.12, "H19": 0.09, "H20": 0.04, "H21": 0.05, "H22": 0.07, "H23": 0.05, "H24": 0.01, "H25": 0.01, "H26": 0.09, "H27": 0.02, "H28": 0.02, "O1": -1.1, "O2": -1.13, "O3": -1.32, "O4": -1.1, "O5": -1.13, "O6": -1.33}, "mean_basin_volumes_Å3": {"C": 9.9, "H": 6.3, "O": 15.3, "S": 14.2, "F": 15.4}}, "structure": {"cell": {"a": 7.841, "b": 8.449, "c": 11.109, "alpha": 90.04, "beta": 81.22, "gamma": 69.42}, "sites": [["C", "1a", 0, 0, 0], ["C", "1a", 0.0005, 0.0331, 0.1341], ["C", "1a", 0.0233, 0.9012, 0.7531], ["C", "1a", 0.0319, 0.7106, 0.4165], ["C", "1a", 0.0703, 0.8303, 0.958], ["C", "1a", 0.0569, 0.5108, 0.6106], ["C", "1a", 0.0864, 0.7807, 0.8362], ["C", "1a", 0.2047, 0.618, 0.4454], ["C", "1a", 0.2187, 0.5157, 0.5435], ["C", "1a", 0.2188, 0.0676, 0.4785], ["C", "1a", 0.3163, 0.8855, 0.1535], ["C", "1a", 0.3205, 0.413, 0.0924], ["C", "1a", 0.3384, 0.3219, 0.1964], ["C", "1a", 0.4407, 0.1501, 0.8134], ["C", "1a", 0.4457, 0.1029, 0.6925], ["C", "1a", 0.479, 0.4222, 0.024], ["C", "1a", 0.51, 0.2463, 0.2325], ["C", "1a", 0.5098, 0.8842, 0.5213], ["C", "1a", 0.5162, 0.0298, 0.8939], ["C", "1a", 0.5212, 0.9344, 0.6497], ["C", "1a", 0.5951, 0.8623, 0.85], ["C", "1a", 0.5971, 0.8115, 0.7306], ["C", "1a", 0.6528, 0.343, 0.0548], ["C", "1a", 0.6685, 0.2569, 0.163], ["C", "1a", 0.6931, 0.8012, 0.4348], ["C", "1a", 0.77, 0.275, 0.4171], ["C", "1a", 0.7631, 0.6694, 0.2339], ["C", "1a", 0.8531, 0.1881, 0.2067], ["C", "1a", 0.869, 0.7034, 0.4829], ["C", "1a", 0.8827, 0.6016, 0.5836], ["C", "1a", 0.9394, 0.1228, 0.9154], ["C", "1a", 0.9481, 0.0694, 0.7954], ["H", "1a", 0.021, 0.795, 0.3423], ["H", "1a", 0.0281, 0.8677, 0.6581], ["H", "1a", 0.1128, 0.7344, 0.023], ["H", "1a", 0.1458, 0.6475, 0.8073], ["H", "1a", 0.1635, 0.1702, 0.4199], ["H", "1a", 0.1577, 0.1101, 0.5735], ["H", "1a", 0.1821, 0.96, 0.4528], ["H", "1a", 0.189, 0.4669, 0.0613], ["H", "1a", 0.2168, 0.3082, 0.249], ["H", "1a", 0.2746, 0.8002, 0.2161], ["H", "1a", 0.3292, 0.6273, 0.393], ["H", "1a", 0.3504, 0.4486, 0.5713], ["H", "1a", 0.3638, 0.8223, 0.0621], ["H", "1a", 0.3755, 0.2822, 0.8446], ["H", "1a", 0.3876, 0.1973, 0.6302], ["H", "1a", 0.4291, 0.9121, 0.1848], ["H", "1a", 0.4394, 0.7924, 0.5276], ["H", "1a", 0.5205, 0.1785, 0.3153], ["H", "1a", 0.5141, 0.0631, 0.9884], ["H", "1a", 0.6348, 0.3657, 0.406], ["H", "1a", 0.7069, 0.6028, 0.176], ["H", "1a", 0.7199, 0.9056, 0.3864], ["H", "1a", 0.7594, 0.2221, 0.5061], ["H", "1a", 0.7583, 0.7897, 0.1942], ["H", "1a", 0.866, 0.3439, 0.4119], ["H", "1a", 0.9119, 0.2885, 0.2014], ["H", "1a", 0.9075, 0.5909, 0.236], ["H", "1a", 0.9822, 0.9231, 0.1793], ["O", "1a", 0.1712, 0.0432, 0.1551], ["O", "1a", 0.4128, 0.0256, 0.4586], ["O", "1a", 0.5603, 0.5497, 0.6176], ["O", "1a", 0.6523, 0.6969, 0.3503], ["O", "1a", 0.8351, 0.1372, 0.3281], ["O", "1a", 0.9756, 0.3929, 0.0183], ["S", "1a", 0.6892, 0.5885, 0.6885], ["S", "1a", 0.8484, 0.3484, 0.9491], ["F", "1a", 0.071, 0.4174, 0.7095], ["F", "1a", 0.4627, 0.5075, 0.921], ["F", "1a", 0.6737, 0.7445, 0.9263], ["F", "1a", 0.877, 0.1859, 0.7164]], "relaxed_in": "r²SCAN+rVV10", "starting_structure": "a measured one from the Crystallography Open Database"}, "ground_state": {"method": "r²SCAN+rVV10", "program": "our DFT code", "energy_above_hull_meV_per_atom": 297, "magnetic_order": "none"}, "notes_on_the_results": {"notes": ["The remaining notes are on the crystal's structure and ground state.", "Its volume ends 6% smaller than in the measured structure from which it began. The calculation leaves out thermal and zero-point expansion."]}, "run_times": {"this_property": ["Our DFT code, r²SCAN+rVV10 single point with Bader charges (72 atoms, 60 k-points): 71 s on 16 vCPUs (Intel Xeon)."]}}